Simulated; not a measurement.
{"formula": "ScAl3C3", "space_group": "P6_3/mmc", "property": "orbital make-up of the electronic states", "method": {"name": "r²SCAN, with Löwdin's projections of the states", "program": "our DFT code", "known_error": "In our tests on 61 crystals, our DFT code and VASP agreed within 0.05 eV on a centre and 1 point on a share nine times in ten, but another choice of orbitals often changes a share by 10 to 60% of itself, and typically moves a centre by 0.1 eV, or by 0.3 for an early metal's d and 0.7 for a metal's p."}, "notes": ["Our DFT code projects the states on free atoms' orbitals, made orthogonal by Löwdin's method, and our own script averages over energy, so counts and shares are approximate.", "A shell's centre is the mean energy of the middle 80% of its filled states, over all its element's atoms, and its marks are the means around their 10% and 90% points. Its count includes its share of the bonds, so a formally empty shell has one too.", "Energies are from the valence-band top, and states are counted down to −17 eV. A shell may have gaps between its marks, so its centre is a mean and needn't be a level. Weight in a distant band can pull a mark far out, and the centre too.", "The shares of the highest filled and the lowest empty state are means over any states that are degenerate with them. Those within 0.3 eV can differ, since a flatter band nearby can outweigh that state.", "The rest of the states lies in shells that aren't named, such as most elements' outer s, or in no orbital, as between the atoms. Most metals' empty p shells aren't projected on, so their neighbours' counts and shares take in part of that weight.", "The d shell of Sc is wide enough to take in part of the neighbours' states, so its weight in the filled states can be too high.", "The remaining notes are on the crystal's structure and ground state.", "In an intermetallic compound, boride, carbide or silicide of a transition metal, the gap in r²SCAN can be too wide as well as too narrow."], "structure": {"cell": {"a": 3.346, "c": 16.722}, "sites": [["Sc", "2a", 0, 0, 0], ["Al", "2c", "1/3", "2/3", 0.25], ["Al", "4f", "1/3", "2/3", 0.6295], ["C", "2d", "1/3", "2/3", 0.75], ["C", "4f", "1/3", "2/3", 0.0869]], "relaxed_in": "r²SCAN", "starting_structure": "a measured one from the Crystallography Open Database"}, "values": {"filled_shells": {"Sc 3d": {"electrons_per_atom": 1.7, "centre_eV": -3.39, "lower_mark_eV": null, "upper_mark_eV": -1.5}, "Al 3p": {"electrons_per_atom": 1.6, "centre_eV": null, "lower_mark_eV": null, "upper_mark_eV": -2.2}, "C 2p": {"electrons_per_atom": 3.8, "centre_eV": -3.23, "lower_mark_eV": -6.1, "upper_mark_eV": -1.3}}, "shares_within_0.3_eV_of_the_valence_band_top_percent": {"C 2p": 91, "Sc 3d": 2, "Al 3p": 2, "the rest": 5}, "shares_within_0.3_eV_of_the_conduction_band_bottom_percent": {"Sc 3d": 63, "C 2p": 12, "Al 3p": 11, "the rest": 14}, "shares_of_the_highest_filled_state_percent": {"C 2p": 95, "the rest": 5}, "shares_of_the_lowest_empty_state_percent": {"Sc 3d": 62, "Al 3p": 12, "C 2p": 9, "the rest": 18}}, "ground_state": {"method": "r²SCAN", "program": "our DFT code", "energy_above_hull_meV_per_atom": 0, "magnetic_order": "none"}, "notes_on_the_results": {"notes": ["Part of Al 3p lies far down, among the s bands, which pull its lower mark down to −12.5 eV, and can pull its centre too, which comes out at −6.66 eV, so neither is given as a value.", "Part of Sc 3d lies far down, among the s bands, which pull its lower mark down to −8.9 eV, so that isn't given as a value."]}, "run_times": {"this_property": ["Our DFT code, r²SCAN single point with density of states (14 atoms, 300 k-points, 1,444-point k-mesh for the density of states): 6 s on 16 vCPUs (AMD EPYC)."]}}